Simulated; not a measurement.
{"material": "amorphous Zn₆₃Sn₂₉Al₈ oxide", "family": "amorphous oxide semiconductors", "design": {"base": "Zn", "second": "Sn", "second_percent": 29, "third": "Al", "third_percent": 8, "fourth": null, "fourth_percent": 0}, "nominal_atomic_percent": {"Al": 3.43, "O": 57.08, "Sn": 12.45, "Zn": 27.04}, "method": "One cell of this glass, which learned potentials quenched from the melt and DFT then relaxed. One cell's values scatter about the glass's. Springs kept the hot anions from pairing. So fast a quench leaves more disorder than a real glass has, and the composition may really crystallise or unmix. VASP then calculated the cells in r²SCAN+rVV10 at one k-point, without spin. A cell counts as relaxed if no force is over 0.15 eV/Å. A learned potential proposes how the ions follow a strain or a field, and directions in which it slides are pinned. That can leave one cell's modulus a fifth too high. The moduli are Voigt's averages, an upper bound. Neighbours are counted within 1.32 times the cation's usual distance to its three nearest anions, and their means are over the cations. The mean bond length averages each kind of bond's median. The formation energy is from the elements' crystals and molecules, whose runs had their own cutoff and k-meshes, with no correction. The electrons' responses are plain r²SCAN's. ε∞ is from our DFT code, by perturbation theory on a 3×3×3 mesh, with the cells as VASP had relaxed them. The ions' part of κ is VASP's, with Born charges from a finite field at one k-point. The spectrum is VASP's, of independent electrons on a 3×3×3 mesh, with the empty bands raised by HSE06's shift. Tauc's line is fitted where α is 30,000 to 200,000 per cm, and no gap is given where it ends well below the cells' lowest transitions. The index is at 633 nm, from our DFT code's ε∞, with that spectrum's dispersion.", "check_against_measurements": {"summary": "Against measurements on dense films and bulk glasses of oxides and oxynitrides, this method's mean error, and its root-mean-square error in a change, were: density 1% low and 5% (45 cases); Young's modulus 18% low and 21% (29 cases); index 1% high and 3% (34 cases); dielectric constant κ 3% low and 37% (76 cases); Tauc gap 13% low and 23% (31 cases, and 1 with no value). Over amorphous materials of all sorts, they were 1% high and 2% for 50 bond lengths, and 1% high and 13% for 53 coordination numbers. No formation energy or thermal conductivity was compared. Those cases had ε∞ from VASP's finite field at one k-point, so the index and κ with our DFT code's ε∞ haven't been compared with measurements.", "properties": {"density": {"bar": "met", "least_change_taken_as_resolved": "12%"}, "Young's modulus": {"bar": "missed, with an error in a change of 21% (23% among films), against a bar of 11% and 64% for predicting no change", "least_change_taken_as_resolved": "26%"}, "refractive index": {"bar": "missed, with an error in a change of 4.1% among films, against a bar of 3.5% and 19% for predicting no change", "least_change_taken_as_resolved": "7%"}, "dielectric constant κ": {"bar": "missed, with an error in a change of 37% (45% among films), against a bar of 15% and 90% for predicting no change", "least_change_taken_as_resolved": "57%"}, "mean bond length": {"bar": "missed, with an error in a change of 2.7% among films, against a bar of 2% and 22% for predicting no change", "least_change_taken_as_resolved": "4%"}, "mean coordination number": {"bar": "missed, with an error in a change of 13% (15% among films), against a bar of 10% and 69% for predicting no change", "least_change_taken_as_resolved": "17%"}}}, "atoms_in_the_cell": {"Al": 4, "O": 57, "Sn": 12, "Zn": 27}, "density_g_per_cm3": 5.802, "youngs_modulus_gpa": 113.09, "mean_coordination": 4.86, "mean_bond_length_angstrom": 2.009, "formation_energy_ev_per_atom": -1.805, "static_dielectric_constant": 14.24, "refractive_index": 2.058, "bulk_modulus_gpa": 120.638, "shear_modulus_gpa": 42.08, "electronic_dielectric_constant": 4.053, "hse06_gap_between_levels_at_gamma_ev": 2.716, "failures": [], "structure_from_the_learned_potential": {"cubic_cell_side_angstrom": 10.655, "positions_angstrom": {"Al": [[6.04, 7.643, 8.994], [1.889, 3.328, 10.083], [9.043, 0.225, 7.567], [10.125, 1.085, 3.498]], "O": [[3.536, 4.369, 5.399], [0.065, 10.063, 9.962], [7.785, 9.488, 1.009], [3.529, 1.966, 3.786], [9.516, 3.999, 1.365], [10.568, 9.068, 1.954], [2.204, 9.348, 7.665], [5.426, 2.425, 9.772], [4.338, 5.415, 0.113], [9.651, 7.012, 3.481], [8.292, 2.997, 6.193], [8.864, 5.795, 6.258], [4.244, 5.238, 2.844], [2.73, 2.695, 0.899], [8.955, 9.249, 8.22], [0.866, 5.332, 5.187], [8.019, 1.887, 0.965], [1.851, 7.268, 3.007], [9.715, 6.563, 0.651], [2.481, 1.609, 6.568], [1.633, 5.043, 10.392], [7.645, 8.372, 4.862], [8.614, 1.193, 8.957], [0.365, 1.26, 1.947], [8.092, 4.062, 9.065], [5.325, 0.455, 1.569], [5.514, 4.63, 7.906], [7.777, 0.228, 6.354], [2.857, 10.184, 4.686], [2.862, 2.937, 8.695], [6.706, 4.429, 1.078], [0.843, 8.097, 5.72], [8.384, 1.353, 3.502], [2.398, 7.873, 10.292], [6.246, 5.571, 5.514], [10.571, 10.334, 4.387], [4.433, 7.255, 8.301], [0.235, 2.414, 4.391], [6.393, 2.942, 3.662], [2.627, 5.559, 7.543], [2.803, 0.216, 9.95], [10.622, 7.091, 8.324], [5.816, 0.146, 4.58], [6.734, 6.618, 10.235], [3.657, 7.086, 5.273], [6.893, 7.809, 7.477], [5.399, 2.164, 6.332], [8.752, 4.547, 3.869], [5.444, 9.202, 9.661], [4.823, 7.924, 1.729], [4.729, 9.871, 6.886], [2.696, 9.881, 1.909], [0.083, 0.487, 7.286], [0.452, 2.38, 9.757], [7.268, 6.672, 2.584], [0.21, 3.64, 7.164], [1.562, 4.56, 2.717]], "Sn": [[5.672, 6.162, 1.522], [7.864, 3.421, 2.375], [4.06, 0.817, 5.629], [2.562, 5.731, 4.119], [6.484, 9.316, 6.091], [4.496, 5.843, 6.617], [9.987, 4.003, 5.425], [7.852, 6.415, 4.508], [1.136, 10.297, 0.879], [3.534, 9.136, 9.06], [0.361, 8.441, 3.833], [7.083, 1.744, 5.167]], "Zn": [[2.17, 3.659, 6.902], [3.958, 0.204, 2.948], [4.167, 1.454, 0.264], [5.794, 4.449, 9.86], [1.096, 0.597, 5.623], [4.655, 3.609, 3.978], [9.943, 2.27, 0.584], [0.36, 9.079, 8.183], [1.85, 2.592, 2.91], [2.996, 4.653, 1.327], [8.433, 5.327, 10.538], [8.785, 7.917, 1.745], [7.354, 4.586, 7.074], [0.958, 6.409, 6.816], [1.651, 1.099, 8.433], [10.444, 5.489, 2.296], [2.751, 8.673, 5.898], [5.792, 9.318, 0.905], [0.547, 6.687, 10.118], [8.782, 9.963, 10.094], [2.936, 7.973, 1.572], [3.087, 6.076, 9.381], [4.668, 2.777, 8.018], [7.244, 0.458, 2.072], [8.837, 7.372, 7.512], [9.665, 2.985, 8.478], [7.276, 2.192, 9.818]]}}, "structure_relaxed_by_dft": {"cubic_cell_side_angstrom": 10.641, "positions_angstrom": {"Al": [[6.041, 7.633, 8.983], [1.889, 3.326, 10.064], [9.017, 0.217, 7.561], [10.111, 1.08, 3.497]], "O": [[3.529, 4.364, 5.399], [0.066, 10.04, 9.944], [7.777, 9.479, 1.025], [3.526, 1.957, 3.787], [9.499, 4.011, 1.348], [10.56, 9.06, 1.947], [2.187, 9.331, 7.636], [5.422, 2.41, 9.75], [4.329, 5.421, 0.114], [9.632, 7.0, 3.48], [8.29, 2.984, 6.194], [8.85, 5.781, 6.249], [4.239, 5.234, 2.851], [2.729, 2.694, 0.894], [8.936, 9.227, 8.219], [0.862, 5.323, 5.172], [8.017, 1.889, 0.972], [1.85, 7.264, 3.004], [9.705, 6.571, 0.644], [2.471, 1.604, 6.567], [1.626, 5.036, 10.385], [7.606, 8.357, 4.831], [8.595, 1.182, 8.954], [0.374, 1.262, 1.953], [8.089, 4.059, 9.05], [5.334, 0.458, 1.573], [5.513, 4.632, 7.904], [7.749, 0.215, 6.352], [2.848, 10.161, 4.675], [2.869, 2.961, 8.679], [6.672, 4.413, 1.085], [0.815, 8.078, 5.717], [8.373, 1.349, 3.509], [2.402, 7.874, 10.258], [6.237, 5.557, 5.499], [10.547, 10.312, 4.383], [4.435, 7.256, 8.282], [0.232, 2.403, 4.397], [6.387, 2.931, 3.657], [2.623, 5.574, 7.527], [2.817, 0.226, 9.905], [10.603, 7.072, 8.319], [5.796, 0.132, 4.574], [6.737, 6.621, 10.231], [3.663, 7.084, 5.254], [6.881, 7.791, 7.455], [5.39, 2.171, 6.307], [8.732, 4.532, 3.864], [5.449, 9.193, 9.645], [4.817, 7.916, 1.745], [4.718, 9.881, 6.907], [2.709, 9.877, 1.884], [0.065, 0.498, 7.277], [0.461, 2.363, 9.738], [7.259, 6.649, 2.578], [0.212, 3.657, 7.16], [1.557, 4.548, 2.713]], "Sn": [[5.659, 6.153, 1.525], [7.852, 3.425, 2.366], [4.043, 0.82, 5.619], [2.559, 5.72, 4.112], [6.458, 9.296, 6.076], [4.497, 5.838, 6.606], [9.975, 3.995, 5.415], [7.839, 6.397, 4.502], [1.137, 10.289, 0.873], [3.546, 9.143, 9.009], [0.355, 8.425, 3.826], [7.074, 1.739, 5.163]], "Zn": [[2.167, 3.658, 6.891], [3.973, 0.185, 2.95], [4.171, 1.449, 0.269], [5.778, 4.43, 9.857], [1.085, 0.587, 5.622], [4.655, 3.603, 3.98], [9.938, 2.277, 0.584], [0.356, 9.057, 8.174], [1.851, 2.578, 2.897], [2.993, 4.652, 1.331], [8.43, 5.335, 10.51], [8.766, 7.906, 1.747], [7.353, 4.574, 7.086], [0.94, 6.388, 6.811], [1.644, 1.093, 8.418], [10.441, 5.488, 2.281], [2.73, 8.646, 5.881], [5.784, 9.304, 0.905], [0.564, 6.697, 10.114], [8.766, 9.955, 10.094], [2.93, 7.96, 1.559], [3.082, 6.07, 9.362], [4.667, 2.771, 7.999], [7.24, 0.459, 2.088], [8.824, 7.35, 7.512], [9.656, 2.955, 8.458], [7.271, 2.2, 9.814]]}}, "run_times": ["r²SCAN response to a field in our DFT code, 4 runs (98 to 100 atoms): 25 to 27 s each on one H100."]}